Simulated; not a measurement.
{"formula": "VNiSi", "space_group": "P2_1/m", "property": "altermagnetism and spin splitting", "method": {"name": "r²SCAN", "program": "dft", "known_error": "Its classing of a given order agreed with a second analysis for all 137 antiferromagnets in our tests, so it is as sure as the calculated order and structure."}, "notes": ["The remaining notes are on the crystal's structure and ground state.", "r²SCAN can give a metal moments that are too large, or that the real one lacks, and can choose the wrong order."], "caution": "The crystal's structure or ground state is in some doubt; see the notes after the results.", "values": {"is_altermagnet": false, "largest_spin_moment_within_a_sphere_μB": 1.27}, "structure": {"cell": {"a": 5.959, "b": 3.601, "c": 10.199, "beta": 90.16}, "sites": [["V", "2e", 0.0204, 0.25, 0.2103], ["V", "2e", 0.5289, 0.25, 0.1216], ["V", "2e", 0.6569, 0.25, 0.4186], ["Ni", "2e", 0.0049, 0.25, 0.5887], ["Ni", "2e", 0.1436, 0.25, 0.9609], ["Ni", "2e", 0.6396, 0.25, 0.7027], ["Si", "2e", 0.2433, 0.25, 0.4153], ["Si", "2e", 0.2705, 0.25, 0.7492], ["Si", "2e", 0.7618, 0.25, 0.9161]], "relaxed_in": "r²SCAN", "starting_structure": "a calculated one from the Alexandria database"}, "ground_state": {"method": "r²SCAN", "program": "dft", "energy_above_hull_meV_per_atom": 12, "magnetic_order": "antiferromagnetic"}, "notes_on_the_results": {"notes": ["In the calculated order, spins are parallel out to 3.04 Å, and opposed in all of the V1–V2 pairs at 3.06 Å and in half of the V2–V2 pairs at 3.08 Å. An element's sites are numbered as they come in the structure. The real crystal's pattern can be another.", "It isn't an altermagnet, since a translation takes one spin's atoms to the other's, which makes the two spins' bands the same at every k-point. None of the orders that were searched is one.", "The remaining notes are on the crystal's structure and ground state.", "The crystal lies 12 meV per atom above another structure of this formula, one from the Materials Project in space group Pnma.", "In its magnetic order, a distortion shifts atoms by up to 0.01 Å, which is averaged out in the structure that is given."]}}